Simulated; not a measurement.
{"step": "AlH3I* + Cu* → AlH2I* + CuH*", "face": "θ-CuAl₂(101)", "about": "Part of a network of reactions for the thermal atomic layer deposition of CuAl2 on itself. The slab was cut from the crystal at rev-vdW-DF2's lattice (a = 6.044, c = 4.870 Å), and is 6.3 Å thick, with its lowest 42% of atoms held and Al and Cu outermost. In rev-vdW-DF2 its surface energy is 20% above that of the lowest face that was tried, (001), at chemical potentials midway between those of the film's equilibria with its two neighbouring solids. In rev-vdW-DF2's tests of this slab with Cl, CO and an adatom, a finer k-mesh than the energies' moved an energy of adsorption by up to 0.03 eV (2.5%), a wider cell (where the site was the same) by 0.01 eV (1.1%), and more held layers by 0.11 eV (10.4%), where the percentages are of those energies' mean size. By rev-vdW-DF2's static energies this ending would take up more Al even at the film's Al-poor limit, so a lone fragment here binds to a face that would probably be partly covered. The film is taken to be this form of the crystal, though it may grow in another, or be amorphous.", "method": "Plane-wave PAW DFT in our DFT code. rev-vdW-DF2 made the structures and vibrations, from starts that learned potentials proposed, and r²SCAN+rVV10, optB88-vdW and RPBE are single points on those structures. optB88-vdW is close kin to rev-vdW-DF2, so their agreement shows little, and RPBE has no dispersion, so it binds large fragments too weakly. A star marks what is adsorbed. Each fragment is alone in its cell on a clean face, where a film that grows is crowded and rough. Energies are electronic, with no zero-point energy unless they say so. The slab is Al48Cu24, with its lowest 30 atoms held, in a cell of 1.41 nm² by 25 Å, with a dipole correction. Its k-mesh is 2×2 shifted for structures and 3×3 shifted for energies, which are extrapolated from a Gaussian smearing of 0.2 eV. Each energy had a search for lower electronic states. rev-vdW-DF2's also tested for a magnet, and the other methods have spin only where it found one. Wavenumbers are with the slab held still, so by the reduced mass the stretch of a bond to one of its atoms is too low, by up to about half where that atom is much the lighter. Reactants and products are each at their lowest found, and apart, from runs that aren't among those timed here. Atoms count as bonded within 1.22 times the sum of their covalent radii plus 0.1 Å, and hollows of different stacking aren't told apart.", "search": "The learned potential PET-MAD began 36 scans and 80 guesses with the bonds half made, and refined the lowest, which it also tried at 24 other places. Another learned potential climbed from 32 copies of the lowest tops. DFT tried 3 of the lowest paths, and a lower one may exist. Moves between sites and conformers are taken to be faster than the step. One calculator jumped between all these structures, which is the likely cause of any warning on its trajectory's energy.", "known_errors": ["Against 15 barriers of small molecules on Ru, Rh, Ir and NiAl, derived from measurements (three are those of functionals that match molecular beams, one of them RPBE), the mean absolute error was 0.41 eV (46% of the mean size) in rev-vdW-DF2, 0.50 (55%) in r²SCAN+rVV10, 0.35 (39%) in optB88-vdW and 0.16 (18%) in RPBE. On average rev-vdW-DF2 put the 7 from the gas 0.56 eV (77%) too low, the 5 splittings on the surface 0.29 eV (31%) too low and the 3 recombinations 0.28 eV (22%) too high. In rev-vdW-DF2, 29 differences between them of over 0.2 eV (0.87 on average) were 58% off, and 86% had the right sign. So rev-vdW-DF2 missed our pass mark (0.2 eV and 25%, with differences under 50% off and 85% right in sign). RPBE met it. Trends between faces are barely tested. No measured case had a halogen, a precursor or a large ligand, or was on Mo or a silicide.", "In all 26 whole reactions that were checked against tabulated enthalpies (of metal halides, carbonyls and RuO₄), all four methods put the way from the gaseous precursor to the film too far uphill, by a mean 1.6 to 1.9 eV a molecule (47% to 57% of the mean size). Their spread doesn't show this error, and how it's shared among the steps is unknown.", "A random 162 steps were searched again on PET-MAD alone, about three times as hard and from another seed. In rev-vdW-DF2 its top was over 0.1 eV lower (about 14% of a typical barrier) in 24, and that much higher in 11. Only 10 of the lower ones were converged saddles that lead to the products, and those were at most 0.5 eV lower.", "As a test of the program alone, VASP made r²SCAN+rVV10 single points on the same structures for 1099 steps of smaller fragments without spin. Its barriers differed from our DFT code's by a mean 0.004 eV (0.6% of their mean size), and by at most 0.03."], "outcome": "The top is a saddle that was converged on DFT's forces, with a negative curvature along its mode. DFT relaxations from its two sides gave the structures before and after it. Those could stop at 0.05 eV/Å, so either may be a shelf and no true minimum.", "top_above_the_reactants_eV": {"rev-vdW-DF2": 0.39, "r²SCAN+rVV10": 0.46, "optB88-vdW": 0.42, "RPBE": 0.37, "range": "0.09 eV, 22% of their mean size (0.07 eV without RPBE)"}, "reaction_energy_eV": {"rev-vdW-DF2": -0.15, "r²SCAN+rVV10": -0.12, "optB88-vdW": -0.14, "RPBE": -0.26, "range": "0.14 eV, 84% of their mean size (0.03 eV without RPBE)", "signs": "agree"}, "rates": {"about": "By transition-state theory, at kT/h over the highest in free energy of the top and the two sides, with no tunnelling, diffusion or count of equivalent paths. Where two fragments meet, a constant is per site, and is to be multiplied by both coverages. The adsorbate's atoms vibrate harmonically on a rigid slab, with imaginary modes and those under 50 cm⁻¹ raised to that, which understates the entropy of what is loosely bound.", "°C": [200, 300, 400], "forward": {"rev-vdW-DF2_zero_point_change_to_the_top_eV": -0.07, "rev-vdW-DF2_prefactor_over_the_top_at_300_°C_per_s": "1.4e+13", "log10_rate_constant_per_s": {"rev-vdW-DF2": [9.7, 10.3, 10.8], "r²SCAN+rVV10": [8.9, 9.7, 10.3], "optB88-vdW": [9.4, 10.1, 10.6], "RPBE": [10.0, 10.6, 11.0], "range": [1.1, 0.9, 0.7], "range_without_RPBE": [0.8, 0.6, 0.5]}}, "backward": {"rev-vdW-DF2_zero_point_change_to_the_top_eV": -0.11, "rev-vdW-DF2_prefactor_over_the_top_at_300_°C_per_s": "3.4e+13", "log10_rate_constant_per_s": {"rev-vdW-DF2": [8.8, 9.7, 10.4], "r²SCAN+rVV10": [8.3, 9.3, 10.0], "optB88-vdW": [8.6, 9.6, 10.2], "RPBE": [7.9, 9.0, 9.8], "range": [0.9, 0.7, 0.6], "range_without_RPBE": [0.5, 0.4, 0.4]}}}, "in_rev-vdW-DF2": {"apart": {"AlH3I*": "Al to 1 Al and 1 Cu; H to 1 Al and 1 Cu; H to 1 Al; I to 1 Al", "Cu*": "Cu to 5 Al and 1 Cu", "AlH2I*": "Al to 2 Al and 1 Cu; H to 1 Al (×2)", "CuH*": "Cu to 5 Al and 1 Cu; H to 1 Al"}, "along_the_path": {"before": {"eV_against_the_top_on_the_structures_mesh": -0.26, "parting_Al1–H4_Å": 1.91, "forming_H4–Cu6_Å": 3.13, "bonded": "Al to 2 Al and 1 Cu; H to 1 Al; H to 1 Al and 1 Cu; I to 1 Al; Cu to 5 Al and 1 Cu"}, "top": {"eV_against_the_top_on_the_structures_mesh": 0.0, "parting_Al1–H4_Å": 3.26, "forming_H4–Cu6_Å": 2.1, "bonded": "Al to 2 Al and 1 Cu; H to 1 Al; H to 1 Al and 1 Cu; I to 1 Al; Cu to 5 Al and 1 Cu"}, "after": {"eV_against_the_top_on_the_structures_mesh": -0.39, "parting_Al1–H4_Å": 4.55, "forming_H4–Cu6_Å": 1.63, "bonded": "Al to 2 Al and 1 Cu; H to 1 Al (×2); I to 1 Al; Cu to 5 Al and 1 Cu"}}, "at_the_top": {"bonds_to_the_slab_Å": {"Al1–Cu(s)": [2.43], "Al1–Al(s)": [3.05, 3.16], "H3–Al(s)": [1.81], "H4–Cu(s)": [1.71], "H4–Al(s)": [1.96], "I5–Al(s)": [2.81], "Cu6–Al(s)": [2.39, 2.58, 2.63, 2.64, 2.67], "Cu6–Cu(s)": [2.6]}, "own_bonds_Å": {"Al1–H2": 1.59, "Al1–H3": 1.73, "Al1–I5": 2.73}, "bader_charge_e": -1.52, "bader_charges_e": {"Al1": 1.91, "H2": -0.69, "H3": -0.81, "H4": -0.49, "I5": -0.7, "Cu6": -0.74}, "work_function_eV": {"clean": 4.6, "with_it": 4.7}, "d_band_centre_of_the_bonded_atoms_when_clean_eV": -3.3, "largest_move_of_a_slab_atom_Å": 0.46, "wavenumbers_cm-1": "320i 21 36 66 92 101 135 149 211 235 391 497 571 595 777 936 1440 1847", "structure_Å": "Al1 0.00 0.00 1.66; H2 0.37 -1.04 2.81; H3 -1.68 -0.20 1.29; H4 -0.23 -3.04 0.51; I5 -0.03 2.46 2.84; Cu6 1.76 -3.63 0.23; Al(s) 0.30 -1.72 -0.84; Cu(s) 1.25 0.56 -0.34; Al(s) -0.11 2.71 0.04; Al(s) -2.82 -0.84 0.05; Cu(s) -1.74 -3.23 -0.27; Al(s) 2.33 -3.18 -2.04; Al(s) 3.28 -5.61 -0.64; Cu(s) 4.29 -3.29 -0.25; Al(s) 2.91 -1.24 0.03; Al(s) -0.24 -5.24 0.05"}}, "run_times": ["a search for a fragment's poses with the learned potential PET-MAD (77 atoms): 180 s on 16 vCPUs (AMD EPYC).", "a search for a step's saddles with the learned potential PET-MAD (78 atoms): 2,501 s on 16 vCPUs (AMD EPYC).", "rev-vdW-DF2 search for a saddle and its ends in our DFT code, with the learned potential PET-MAD choosing the steps, 2 runs (78 atoms): 349 to 448 s each on 16 vCPUs (AMD EPYC).", "rev-vdW-DF2 relaxation of a slab in our DFT code (72 atoms): 53 s on 16 vCPUs (Intel Xeon).", "rev-vdW-DF2 single point on a slab in our DFT code, with a search for lower electronic states, 3 runs (72 to 78 atoms): 18 to 295 s each on 16 vCPUs (AMD EPYC, Intel Xeon).", "r²SCAN+rVV10 single point on a slab in our DFT code, with a search for lower electronic states, 2 runs (72 to 78 atoms): 177 to 322 s each on 16 vCPUs (AMD EPYC, Intel Xeon).", "optB88-vdW single point on a slab in our DFT code, with a search for lower electronic states, 2 runs (72 to 78 atoms): 32 to 43 s each on 16 vCPUs (AMD EPYC, Intel Xeon).", "RPBE single point on a slab in our DFT code, with a search for lower electronic states, 2 runs (72 to 78 atoms): 27 to 32 s each on 16 vCPUs (AMD EPYC).", "searches for saddles and their ends with a learned potential, and not DFT (78 atoms): 31 s on one shared H100.", "rev-vdW-DF2 force constants of an adsorbate by finite differences in our DFT code (78 atoms): 400 s on 16 vCPUs (AMD EPYC)."]}